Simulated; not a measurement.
{"fragment": "HiPr-amd", "formula": "C8H18N2", "abbreviations": {"HiPr-amd": "N,N'-diisopropylacetamidine, C8H18N2"}, "face": "δ-Ni₂Si(100)", "about": "Part of a network of reactions for the thermal atomic layer deposition of Ni2Si on itself. The slab was cut from the crystal at rev-vdW-DF2's lattice (a = 5.016, b = 3.715, c = 7.040 Å), and is 6.9 Å thick, with its lowest 44% of atoms held and Ni outermost. In rev-vdW-DF2 it had the lowest surface energy, by only 1 to 3%, of 57 endings of 9 low-index faces that aren't polar, each in its smallest cell, at chemical potentials midway between those of the film's equilibria with its two neighbouring solids. In rev-vdW-DF2's tests of this slab with Cl, CO and an adatom, a finer k-mesh than the energies' moved an energy of adsorption by up to 0.007 eV (0.5%), a wider cell (where the site was the same) by 0.009 eV (0.7%), and more held layers by 0.07 eV (5.0%), where the percentages are of those energies' mean size. The film is taken to be this form of the crystal, though it may grow in another, or be amorphous.", "method": "Plane-wave PAW DFT. rev-vdW-DF2 made the structures and vibrations, from starts that learned potentials proposed, and r²SCAN+rVV10, optB88-vdW and RPBE are single points on those structures. optB88-vdW is close kin to rev-vdW-DF2, so their agreement shows little, and RPBE has no dispersion, so it binds large fragments too weakly. A star marks what is adsorbed. Each fragment is alone in its cell on a clean face, where a film that grows is crowded and rough. Energies are electronic, with no zero-point energy unless they say so. The slab is Ni72Si36, with its lowest 48 atoms held, in a cell of 1.57 nm² by 25 Å, with a dipole correction. Its k-mesh is 2×2 shifted for structures and 2×2 shifted for energies, which are extrapolated from a Gaussian smearing of 0.2 eV. Each energy had a search for lower electronic states. rev-vdW-DF2's also tested for a magnet, and the other methods have spin only where it found one. Free molecules and solids were relaxed in rev-vdW-DF2 too, in cells and meshes of their own, and each method has one cutoff for them and the slab. Atoms count as bonded within 1.22 times the sum of their covalent radii plus 0.1 Å, and hollows of different stacking aren't told apart. Wavenumbers are with the slab held still, so by the reduced mass the stretch of a bond to one of its atoms is too low, by up to about half where that atom is much the lighter.", "search": "The learned potential PET-MAD relaxed 112 starts, which were made by docking it at random sites. It then tried 96 changes to the lowest. Another learned potential relaxed 144 more starts. DFT relaxed 4 of the proposed structures.", "known_errors": ["Against 9 binding energies of H, O and small molecules on Ru, Rh and Ir, derived from measurements, the mean absolute error was 0.33 eV (29% of the mean size) in rev-vdW-DF2, 0.49 (43%) in r²SCAN+rVV10, 0.33 (29%) in optB88-vdW and 0.29 (25%) in RPBE. In rev-vdW-DF2, all of them were too strong. RPBE's error is mostly that of NH₃ and two alkanes, which it binds too weakly or not at all. In rev-vdW-DF2, 7 differences between them of over 0.2 eV (0.61 on average) were 25% off, and 100% had the right sign. So rev-vdW-DF2 missed our pass mark (0.2 eV and 25%, with differences under 50% off and 85% right in sign). Trends between faces are barely tested. No measured case had a halogen, a precursor or a large ligand, or was on Mo or a compound.", "A random 75 early fragments were searched again, about three times as hard and from another seed. In rev-vdW-DF2 that found a state over 0.1 eV lower (3% of a mean formation energy) in 6 of them, by at most 0.8 eV. The larger ones among them had had about 50 to 65 starts on PET-MAD, where later ones have 112."], "adsorption_energy_eV": {"reaction": "HiPr-amd(g) → HiPr-amd*", "rev-vdW-DF2": -2.01, "r²SCAN+rVV10": -2.28, "optB88-vdW": -2.09, "RPBE": -0.26, "range": "2.02 eV, 122% of their mean size (0.27 eV without RPBE)", "signs": "agree"}, "formation_energy_eV": {"reaction": "8 CH4(g) + 2 NH3(g) → HiPr-amd* + 10 H2(g)", "rev-vdW-DF2": 4.68, "r²SCAN+rVV10": 5.32, "optB88-vdW": 4.54, "RPBE": 7.99, "range": "3.45 eV, 61% of their mean size (0.78 eV without RPBE)", "signs": "agree"}, "desorption": {"about": "Whole, by detailed balance with an ideal gas, assuming that every collision sticks with no barrier, on 15 sites a nm². It may react sooner. The adsorbate's atoms vibrate harmonically on a rigid slab, with imaginary modes and those under 50 cm⁻¹ raised to that, which understates the entropy of what is loosely bound.", "°C": [200, 300, 400], "rev-vdW-DF2_zero_point_change_on_adsorbing_eV": 0.06, "free_energy_of_adsorption_at_10_Pa_eV": {"rev-vdW-DF2": [-0.42, -0.1, 0.22], "r²SCAN+rVV10": [-0.69, -0.37, -0.05], "optB88-vdW": [-0.5, -0.18, 0.13]}, "log10_rate_constant_per_s": {"rev-vdW-DF2": [-0.6, 2.9, 5.4], "r²SCAN+rVV10": [-3.5, 0.6, 3.4], "optB88-vdW": [-1.5, 2.2, 4.8], "range": [2.9, 2.3, 2.0]}, "unbound_at_this_structure_or_too_weakly_bound_for_a_rate_in": ["RPBE"]}, "in_rev-vdW-DF2": {"bonded": "N to 1 Ni (×2)", "bonds_to_the_slab_Å": {"N6–Ni(s)": [2.0], "N17–Ni(s)": [2.09]}, "own_bonds_Å": {"C1–C5": 1.5, "C5–N6": 1.3, "N6–C7": 1.49, "C7–C9": 1.53, "C7–C13": 1.53, "C5–N17": 1.42, "N17–C19": 1.52, "C19–C21": 1.52, "C19–C25": 1.53}, "bader_charge_e": 0.07, "bader_charges_e": {"C1": 0.02, "C5": 0.93, "N6": -1.09, "C7": 0.33, "C9": 0.01, "C13": 0.02, "N17": -1.0, "C19": 0.29, "C21": 0.02, "C25": 0.02}, "work_function_eV": {"clean": 4.96, "with_it": 3.77}, "d_band_centre_of_the_bonded_atoms_when_clean_eV": -1.34, "largest_move_of_a_slab_atom_Å": 0.23, "wavenumbers_cm-1": "52 56 68 85 106 127 134 141 156 183 195 209 215 228 238 255 285 321 365 387 409 470 506 514 584 641 748 802 855 896 904 911 927 934 954 964 1011 1028 1094 1103 1119 1135 1151 1171 1249 1305 1307 1337 1341 1351 1355 1359 1369 1374 1405 1412 1416 1419 1429 1432 1437 1441 1449 1453 1459 1556 2878 2900 2910 2928 2938 2943 2954 2978 2986 3004 3006 3007 3015 3018 3021 3025 3067 3150", "poses_and_their_eV_above_it_on_the_structures_mesh": [["N to 1 Ni (×2)", 0.0], ["N to 1 Ni (×2)", 0.1], ["N to 1 Ni", 0.13], ["C to 1 Ni; N to 1 Ni (×2)", 0.26]], "structure_Å": "C1 0.00 0.00 3.51; H2 0.97 -0.41 3.20; H3 0.12 1.08 3.66; H4 -0.27 -0.46 4.48; C5 -1.01 -0.30 2.44; N6 -1.94 0.51 2.03; C7 -2.28 1.66 2.93; H8 -1.94 1.38 3.94; C9 -1.58 2.96 2.53; H10 -1.78 3.73 3.28; H11 -1.96 3.32 1.56; H12 -0.49 2.83 2.43; C13 -3.79 1.81 3.01; H14 -4.05 2.57 3.76; H15 -4.27 0.86 3.29; H16 -4.21 2.13 2.04; N17 -0.86 -1.53 1.75; H18 -1.72 -1.62 1.18; C19 -0.78 -2.81 2.57; H20 -0.99 -3.58 1.80; C21 0.60 -3.11 3.14; H22 0.65 -4.18 3.40; H23 1.38 -2.93 2.38; H24 0.83 -2.53 4.04; C25 -1.90 -2.88 3.60; H26 -1.76 -2.16 4.43; H27 -1.93 -3.88 4.04; H28 -2.88 -2.68 3.14; Ni(s) -2.61 0.50 0.14; Ni(s) 0.37 -1.47 0.06"}, "run_times": ["a search for a fragment's poses with the learned potential PET-MAD (136 atoms): 1,771 s on 16 vCPUs (Intel Xeon).", "relaxations with a learned potential, and not DFT (136 atoms): 32 s on one shared H100.", "rev-vdW-DF2 relaxation of a slab, 5 runs (108 to 136 atoms): 70 to 1,825 s each on 16 vCPUs (AMD EPYC, Intel Xeon).", "rev-vdW-DF2 single point on a slab, with a search for lower electronic states, 3 runs (108 to 136 atoms): 65 to 739 s each on 16 vCPUs (AMD EPYC, Intel Xeon).", "r²SCAN+rVV10 single point on a slab, with a search for lower electronic states, 2 runs (108 to 136 atoms): 272 to 647 s each on 16 vCPUs (AMD EPYC, Intel Xeon).", "optB88-vdW single point on a slab, with a search for lower electronic states, 2 runs (108 to 136 atoms): 73 to 76 s each on 16 vCPUs (AMD EPYC).", "RPBE single point on a slab, with a search for lower electronic states, 2 runs (108 to 136 atoms): 52 to 70 s each on 16 vCPUs (AMD EPYC).", "rev-vdW-DF2 force constants of an adsorbate by finite differences in the DFT code, 5 runs (136 atoms): 1,269 to 1,836 s each on 16 vCPUs (AMD EPYC, Intel Xeon)."]}